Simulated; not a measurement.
{"formula": "BaMgPd2", "space_group": "R-3m", "property": "optical response and colour of a metal", "method": {"name": "r²SCAN", "program": "dft", "known_error": "In our tests on 21 metals, its reflectance near 633 nm missed the measured one by 4 percentage points in the median, but by 19 to 28 in copper, TiN and AuAl₂, and in an earlier test by 38 in VN."}, "notes": ["The spectrum is that of independent particles, without local fields or spin–orbit coupling. The free electrons' damping isn't calculated, but taken as 0.1 eV. The transitions between bands are smeared by 0.1 eV, and their lifetimes, which would smooth peaks and dips, are left out.", "A reflectance is a flat surface's at normal incidence, and the colour is that of its mirror reflection in daylight. They and ε are means over polarisations. The film is free-standing and has that mean ε, and the sunlight is AM1.5G. The sphere is far smaller than the wavelength, and a value for a range is a mean over photon energy. The dip is the lowest clear local minimum from 390 to 750 nm, and its place is only rough.", "The lowest plasmon is taken as the first energy at which ε₁ rises through zero with an ε₂ under 2, or under 5 if that zero is sharp. The strongest peak of energy loss can lie far higher."], "values": {"unscreened_plasma_energy_of_free_electrons_eV": 4.21, "least_unscreened_plasma_energy_over_polarisations_eV": 2.98, "polarisation_of_plasmon_and_onset": "across c", "lowest_plasmon_eV": 6.13, "interband_onset_eV": null, "reflectance_percent": {"450 nm": 42, "550 nm": 42, "633 nm": 45, "650 nm": 47}, "permittivity_at_633_nm": {"ε1": 0.37, "ε2": 8.1}, "dip_in_reflectance": {"wavelength_nm": 510, "reflectance_percent": 40}, "interband_ε2": {"0.5 eV": 61, "0.75 eV": 23, "1 eV": 16, "1.25 eV": 13, "1.5 eV": 7.4, "2 eV": 8.1, "3 eV": 8.2, "5 eV": 3.2}, "colour_CIELAB": {"L*": 71, "a*": 3, "b*": 1, "C*": 3}, "sunlight_absorbed_by_an_opaque_piece_percent": 45, "daylight_through_a_10_nm_film_percent": 44, "width_of_hyperbolic_range_eV": 0.0, "absorption_of_a_small_sphere_in_water_um2_per_um3": {"400 to 700 nm": 26, "700 to 1350 nm": 8.7}, "mean_interband_ε2_from_800_to_2500_nm": 20}, "structure": {"cell": {"a": 4.585, "c": 16.581}, "sites": [["Ba", "3a", 0, 0, 0], ["Mg", "3b", 0, 0, 0.5], ["Pd", "6c", 0, 0, 0.1961]], "relaxed_in": "r²SCAN", "starting_structure": "a calculated one from the Alexandria database"}, "ground_state": {"method": "r²SCAN", "program": "dft", "energy_above_hull_meV_per_atom": 72, "magnetic_order": "none"}, "notes_on_the_results": {"notes": ["The free electrons' plasma energy is 4.21 eV (4.7 across c and 3.0 along c). The plasmon is given for light polarised across c, where the crystal conducts best. With the transitions between bands, the lowest plasmon lies at 6.13 eV, where that polarisation's ε₁ rises through zero and ε₂, with the free electrons' part, is 1.4. By axis, the lowest plasmons are: 6.13 eV across c and none under 8 eV (a zero at 0.87 eV is too damped) along c.", "Up to 8 eV, the mean ε₂ of the transitions between bands has a local peak of 9.3 at 2.6 eV. For light polarised across c, the ε₂ of the transitions between bands is already over 1 at 0.3 eV, the lowest energy that is looked at, so no onset is given. A clear window, in which it stays under 1 just above the plasmon, is looked for only where the plasmon lies under 5 eV.", "At 633 nm, by axis, ε is −3.5 + 7.3i across c and 8.1 + 9.5i along c. Depending on the polarisation, it reflects 50% across c and 36% along c, a contrast of 14 points.", "The absorption of a small sphere of it in water has no strong, clear peak between 0.5 and 5 eV, but rises to 151 μm² per μm³ by 5 eV. The sphere's plasmon needs ε₁ near −3.5 and a small ε₂.", "From 1.35 eV to 3.90 eV, ε₁ is negative for one polarisation and positive for another, and that is the widest of several such stretches. But to count as hyperbolic it has to be larger in size than ε₂ in both, and no such range is 0.05 eV wide. Within that stretch it comes nearest at 1.71 eV, where ε is −7.1 + 7.6i across c and 6.3 + 6.8i along c."]}, "run_times": {"this_property": ["r²SCAN single point with independent-particle optics (4 atoms, 675 k-points, 73 bands, k·p interpolation between the k-points): 45 s on 4 vCPUs (AMD EPYC)."]}}